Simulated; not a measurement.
{"formula": "MnO(OH)", "space_group": "Pnma", "property": "phonon spectrum", "method": {"name": "harmonic phonons by finite displacements in r²SCAN+U", "program": "The DFT code for the forces and phonopy 4.13 for the interpolation, with our own scripts for the force constants and sums", "known_error": "In our tests of r²SCAN on magnetic insulators, mostly with a U, the highest optical frequency at Γ, without any longitudinal shift, was typically 1% from the measured one and at worst 35% (17 crystals), and the entropy, which lacks the spins' part, up to 22% too low (4)."}, "notes": ["The force constants are from frozen waves at 12 distinct wavevectors, on a superlattice that is at least 10 Å across.", "Its magnetic state has less symmetry than its space group, as has any distortion that comes with it, which can split modes, and where it makes two kinds of one named point, the softer is listed.", "The LO–TO splitting is from Born charges and ε∞ found by perturbation theory with PBEsol+U, on the crystal as relaxed in PBEsol+U, with a U of 3.9 eV on Mn, so the longitudinal modes and the highest frequency are less sure than the rest.", "The optical frequencies at Γ are without the shift of the longitudinal modes.", "The sums over the modes are given whether or not the crystal survives to each temperature, and leave out anharmonicity, thermal expansion and the spins' part.", "An instability between the calculated wavevectors could be missed, as could a weak one to a uniform strain.", "The Debye temperature is that of a Debye spectrum with the same mean frequency, and can lie far from the usual one, which rests on the sound waves.", "The dispersion's lines are in the reciprocal axes of the conventional cell, and run from Γ up to the wave that doubles the primitive cell. A point with * is interpolated, which is least sure for the lowest branches, and can make a real mode imaginary. At ζ = 0 the longitudinal modes have their shift for that direction. The moments make some equivalent directions unlike. Each line is only one of those, and its indices don't say which.", "Wavevectors q are in the reciprocal axes of the conventional cell.", "The remaining notes are on the crystal's structure and ground state.", "In our tests on oxides, the gap in r²SCAN with a U missed measured ones by 0.5 eV on average, and was about as often too wide as too narrow.", "r²SCAN+U can choose the wrong magnetic order, or give one to a crystal that really has none."], "caution": "The crystal's structure or ground state is in some doubt; see the notes after the results.", "values": {"has_imaginary_modes": false, "highest_frequency_cm-1": 3166, "optical_frequencies_at_gamma_cm-1": [78, 91, 106, 134, 138, 146, 178, 190, 216, 274, 280, 287, 348, 348, 353, 366, 373, 375, 375, 386, 395, 484, 493, 499, 507, 553, 556, 574, 576, 581, 589, 604, 620, 1030, 1049, 1058, 1060, 1076, 1078, 1098, 1108, 2886, 2886, 2891, 2892], "highest_longitudinal_frequency_at_gamma_cm-1": 3166, "frequencies_at_zone_boundary_cm-1": {"q = (1/2, 0, 0)": [52, 52, 53, 53, 87, 87, 128, 128, 163, 163, 208, 208, 279, 279, 339, 339, 367, 367, 368, 368, 383, 383, 396, 396, 487, 487, 504, 504, 554, 554, 577, 577, 590, 590, 619, 619, 1053, 1053, 1059, 1059, 1077, 1077, 1104, 1104, 2887, 2887, 2896, 2896], "q = (0, 0, 1/2)": [93, 93, 113, 113, 124, 124, 152, 152, 193, 193, 207, 207, 263, 263, 280, 280, 356, 356, 371, 371, 379, 379, 395, 395, 501, 501, 509, 509, 533, 533, 558, 558, 638, 638, 649, 649, 1038, 1038, 1063, 1063, 1067, 1067, 1099, 1099, 2946, 2946, 3030, 3030], "q = (1/2, 0, 1/2)": [93, 93, 102, 102, 124, 124, 164, 164, 188, 188, 210, 210, 257, 257, 284, 284, 356, 356, 371, 371, 378, 378, 395, 395, 501, 501, 509, 509, 534, 534, 557, 557, 641, 641, 646, 646, 1038, 1038, 1063, 1063, 1067, 1067, 1099, 1099, 2946, 2946, 3030, 3030], "q = (0, 1/2, 1/2)": [163, 165, 170, 173, 220, 222, 227, 231, 272, 278, 280, 289, 309, 310, 310, 313, 346, 346, 347, 348, 456, 456, 459, 460, 475, 475, 475, 478, 545, 547, 549, 552, 577, 581, 587, 588, 1037, 1038, 1038, 1038, 1152, 1153, 1153, 1154, 2878, 2879, 2880, 2880], "q = (1/2, 1/2, 1/2)": [167, 167, 169, 169, 224, 224, 227, 227, 275, 275, 284, 284, 310, 310, 312, 312, 346, 346, 347, 347, 456, 456, 460, 460, 475, 475, 476, 476, 547, 547, 550, 550, 579, 579, 588, 588, 1037, 1037, 1037, 1037, 1153, 1153, 1154, 1154, 2879, 2879, 2880, 2880], "q = (0, 1/2, 0)": [167, 167, 176, 176, 243, 243, 249, 249, 263, 263, 271, 271, 306, 306, 306, 306, 369, 369, 372, 372, 422, 422, 429, 429, 483, 483, 486, 486, 551, 551, 564, 564, 587, 587, 601, 601, 1038, 1038, 1038, 1038, 1149, 1149, 1150, 1150, 2877, 2877, 2878, 2878], "q = (1/2, 1/2, 0)": [171, 171, 172, 172, 243, 243, 249, 249, 266, 266, 268, 268, 306, 306, 306, 306, 370, 370, 371, 371, 425, 425, 427, 427, 484, 484, 484, 484, 555, 555, 557, 557, 595, 595, 596, 596, 1038, 1038, 1038, 1038, 1150, 1150, 1150, 1150, 2878, 2878, 2878, 2878]}, "dispersion_cm-1": {"(ζ, 0, 0)": {"ζ = 0": [0, 0, 0, 78, 91, 106, 134, 138, 148, 178, 190, 216, 274, 280, 338, 348, 353, 363, 373, 375, 375, 386, 395, 396, 484, 493, 499, 507, 553, 556, 574, 581, 589, 589, 615, 620, 1049, 1053, 1059, 1060, 1076, 1078, 1098, 1108, 2886, 2891, 2892, 2904], "ζ = 1/4*": [27, 27, 45, 70, 76, 116, 120, 135, 152, 173, 198, 214, 276, 280, 338, 342, 360, 364, 371, 372, 379, 385, 395, 396, 485, 490, 501, 506, 553, 555, 575, 579, 589, 589, 616, 620, 1051, 1053, 1059, 1060, 1076, 1077, 1100, 1107, 2886, 2890, 2893, 2901], "ζ = 1/2": [52, 52, 53, 53, 87, 87, 128, 128, 163, 163, 208, 208, 279, 279, 339, 339, 367, 367, 368, 368, 383, 383, 396, 396, 487, 487, 504, 504, 554, 554, 577, 577, 590, 590, 619, 619, 1053, 1053, 1059, 1059, 1077, 1077, 1104, 1104, 2887, 2887, 2896, 2896]}, "(0, ζ, 0)": {"ζ = 0": [0, 0, 0, 78, 91, 106, 134, 138, 146, 178, 190, 216, 274, 280, 287, 348, 348, 353, 366, 373, 375, 376, 386, 395, 493, 499, 507, 553, 555, 574, 576, 581, 589, 604, 620, 650, 1030, 1049, 1058, 1068, 1076, 1078, 1098, 1108, 2886, 2886, 2891, 2892], "ζ = 1/4*": [105, 125, 132, 142, 168, 172, 196, 203, 242, 259, 263, 266, 282, 284, 290, 310, 316, 334, 341, 344, 431, 434, 436, 440, 516, 517, 522, 524, 543, 548, 554, 573, 584, 589, 598, 645, 1024, 1032, 1066, 1070, 1114, 1117, 1118, 1120, 2877, 2877, 2884, 2891], "ζ = 1/2": [167, 167, 176, 176, 243, 243, 249, 249, 263, 263, 271, 271, 306, 306, 306, 306, 369, 369, 372, 372, 422, 422, 429, 429, 483, 483, 486, 486, 551, 551, 564, 564, 587, 587, 601, 601, 1038, 1038, 1038, 1038, 1149, 1149, 1150, 1150, 2877, 2877, 2878, 2878]}, "(0, 0, ζ)": {"ζ = 0": [0, 0, 0, 78, 91, 106, 134, 138, 146, 178, 192, 216, 274, 287, 315, 348, 353, 354, 366, 373, 375, 375, 386, 395, 484, 493, 499, 507, 553, 574, 576, 579, 581, 604, 620, 649, 1030, 1050, 1058, 1060, 1076, 1078, 1098, 1108, 2886, 2886, 2891, 3166], "ζ = 1/4*": [50, 63, 100, 103, 107, 122, 123, 137, 181, 185, 187, 211, 269, 289, 290, 327, 359, 362, 364, 367, 373, 373, 379, 389, 497, 497, 504, 506, 551, 553, 568, 571, 603, 620, 639, 654, 1033, 1044, 1060, 1061, 1073, 1074, 1098, 1103, 2908, 2928, 2958, 3116], "ζ = 1/2": [93, 93, 113, 113, 124, 124, 152, 152, 193, 193, 207, 207, 263, 263, 280, 280, 356, 356, 371, 371, 379, 379, 395, 395, 501, 501, 509, 509, 533, 533, 558, 558, 638, 638, 649, 649, 1038, 1038, 1063, 1063, 1067, 1067, 1099, 1099, 2946, 2946, 3030, 3030]}}, "density_of_states": {"bin_width_cm-1": 200, "percent_of_modes": [15, 29, 26, 5, 0, 17, 0, 0, 0, 0, 0, 0, 0, 0, 8, 0]}, "mean_frequency_cm-1": 697, "mean_frequency_by_element_cm-1": {"Mn": 275, "O": 452, "H": 1608}, "debye_temperature_of_the_mean_frequency_K": 1336, "widest_gap_cm-1": 1720, "branch_groups": [{"branches": 36, "range_cm-1": [0, 654], "kinetic_energy_percent": {"O": 65, "Mn": 33}}, {"branches": 8, "range_cm-1": [1024, 1154], "kinetic_energy_percent": {"H": 94}}, {"branches": 4, "range_cm-1": [2874, 3166], "kinetic_energy_percent": {"H": 93}}], "zero_point_energy_meV_per_atom": 129.5, "vibrational_free_energy_meV_per_atom": {"50 K": 129, "100 K": 129, "200 K": 124, "298 K": 113, "600 K": 52, "1000 K": -77}, "vibrational_entropy_J_per_K_mol_atoms": {"50 K": 0.5, "100 K": 2.4, "200 K": 7.8, "298 K": 13.0, "600 K": 25.3, "1000 K": 36.1}, "isochoric_heat_capacity_J_per_K_mol_atoms": {"50 K": 1.3, "100 K": 4.8, "200 K": 11.1, "298 K": 14.9, "600 K": 19.9, "1000 K": 22.2}, "isochoric_specific_heat_at_298_K_J_per_g_K": 0.676, "mean_on_site_force_constant_N_per_m": {"Mn": 330, "O": 282, "H": 201}, "rms_displacement_along_one_axis_at_298_K_Å": {"Mn": 0.069, "O": 0.079, "H": 0.133}, "rms_displacement_along_one_axis_at_0_K_Å": {"Mn": 0.039, "O": 0.055, "H": 0.121}, "rms_displacement_by_axis_at_298_K_Å": {"Mn": {"a": 0.077, "b": 0.059, "c": 0.07}, "O": {"a": 0.087, "b": 0.073, "c": 0.076}, "H": {"a": 0.149, "b": 0.139, "c": 0.108}}}, "measured": ["Measured on Mn2O3(H2O) (phase not stated): heat capacity 31 cal/(mol K) (291 to 322 K).", "Measured on MnO(OH) (manganite, P21/c): heat capacity 64.8 J/(mol K) (293 to 325 K).", "Measured on MnOOH (gamma-MnOOH, P21/c): highest zone-centre phonon 2650 cm⁻¹ (powder, FTIR)."], "structure": {"cell": {"a": 10.763, "b": 2.882, "c": 4.565}, "sites": [["Mn", "4c", 0.1408, 0.25, 0.0531], ["O", "4c", 0.3132, 0.25, 0.8022], ["O", "4c", 0.4284, 0.25, 0.3075], ["H", "4c", 0.3934, 0.25, 0.1034]], "relaxed_in": "r²SCAN+U (U = 1.7 eV on Mn)", "starting_structure": "a measured one from the Crystallography Open Database"}, "ground_state": {"method": "r²SCAN+U", "program": "dft", "energy_above_hull_meV_per_atom": 0, "magnetic_order": "antiferromagnetic"}, "notes_on_the_results": {"notes": ["The zone's boundary is listed only where a wave doubles the cell. The softest mode there has 65% of its kinetic energy on Mn and 34% on O, and moves the atoms mostly along c.", "The forces are those of its calculated antiferromagnetic order at 0 K.", "The remaining notes are on the crystal's structure and ground state.", "In its magnetic order, a distortion strains the crystal by up to 0.4%, which is averaged out in the structure that is given."]}, "run_times": {"this_property": ["r²SCAN+U single point, 158 runs (spin-polarised): from 21 s (32 atoms, 96 k-points) to 1.9 min (64 atoms, 48 k-points) on 16 vCPUs, summing to 2.5 h.", "PBEsol+U single point, 2 runs (32 atoms, 40 k-points, spin-polarised): 18 to 20 s each on 4 vCPUs (AMD EPYC).", "PBEsol+U single point (32 atoms, 144 k-points, spin-polarised): 19 s on 16 vCPUs (AMD EPYC).", "PBEsol+U search for the lowest filling of the orbitals (32 atoms, 10 k-points, spin-polarised, light settings): 9 s on 4 vCPUs (AMD EPYC).", "PBEsol+U relaxation (32 atoms, 40 k-points, spin-polarised, 8 steps): 17 s on 16 vCPUs (AMD EPYC).", "PBEsol+U single point with band energies, 3 runs (32 atoms, 144 k-points, spin-polarised): from 19 s (bands at 15 k-points) to 33 s (bands at 109 k-points) on 16 vCPUs (AMD EPYC), summing to 72 s.", "PBEsol+U DFPT permittivity and Born charges with their ground state (32 atoms, 60 k-points, further k-points of its own for the field's response, spin-polarised): 49 s on 16 vCPUs (AMD EPYC).", "phonopy, phonon spectrum and thermal properties from given force constants (16 atoms): 6 s on 4 vCPUs (AMD EPYC).", "phonopy, phonon density of states from given force constants (16 atoms): 3 s on 4 vCPUs (AMD EPYC).", "phonopy, phonon dispersion from given force constants (16 atoms): 2 s on 4 vCPUs (AMD EPYC).", "Together these used 41 vCPU-hours."]}}